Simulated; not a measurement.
{"formula": "Rb2Hg2PuTe4", "space_group": "C2/m", "property": "magnetic ground state among collinear orders", "method": {"name": "r²SCAN+rVV10", "program": "dft", "known_error": "On compounds of Ce, Yb and the actinides in our tests, it told rightly whether a magnet has a net moment or is an antiferromagnet in 29 of 41, and gave moments to 30 of 43 that have no magnetic order."}, "notes": ["The moments are spins alone, and a site's is that within a sphere whose radius is about 0.4 of its atom's shortest bond.", "A label such as Te2 counts that element's sites, in the structure's order.", "The values with spin–orbit coupling rest on a further run, with no atom moved and the spins started along c. All the others leave it out. A small change in an actinide's spin doesn't show that the coupling matters little.", "The polarisation is averaged over about 0.1 eV.", "A partly filled 5f shell has several states in r²SCAN, and a calculation can end in one that is up to 0.1 eV per atom above the lowest, with another gap and another ranking of the magnetic orders. In our tests, r²SCAN's volumes for metals with moments on plutonium ran from 6% too small to 10% too large.", "The moments on plutonium are the spins alone, without the orbital moment, which opposes the spin and is usually as large or larger. The real moments on plutonium, and their order, may be quite different, and in many such metals they vanish. With five 5f electrons plutonium's real moment is about 1 μB at most, and with six it is zero, so a larger spin here doesn't mean a larger real moment.", "DFT can miss strong correlation in the 5f bands of plutonium, so the real states at the Fermi level may be quite different.", "r²SCAN+rVV10 can give a metal moments that are too large, or that the real one lacks, and can choose the wrong order."], "caution": "Some of these results are doubtful; see the notes after them.", "values": {"magnetic_order": "ferromagnetic", "kind_of_order_is_decided_in_this_method": false, "net_moment_μB_per_formula_unit": 5.48, "magnetisation_T": 0.2, "site_moments_μB": {"Pu": 5.24, "Te2": -0.03}, "spin_polarisation_at_fermi_level_percent": 74, "with_spin_orbit": {"sizes_of_spin_moments_μB": {"Pu": 5.03}, "net_spin_moment_μB_per_formula_unit": 5.34}, "without_it_on_the_same_k_points": {"sizes_of_spin_moments_μB": {"Pu": 5.25}, "net_spin_moment_μB_per_formula_unit": 5.58}, "list_of_orders_from_another_structure_or_filling": [{"order": "spins opposed in all of the Pu–Pu pairs at 4.78 Å, none at 8.50 Å and half at 8.71 Å", "energy_meV_per_magnetic_atom": -18.7}, {"order": "spins opposed in none of the Pu–Pu pairs at 4.78 Å, none at 8.50 Å and all at 8.71 Å", "energy_meV_per_magnetic_atom": -13.1}, {"order": "spins opposed in none of the Pu–Pu pairs at 4.78 Å, all at 8.50 Å and none at 8.71 Å", "energy_meV_per_magnetic_atom": -0.3}, {"order": "parallel spins", "energy_meV_per_magnetic_atom": 0}]}, "structure": {"cell": {"a": 16.771, "b": 4.764, "c": 8.509, "beta": 108.82}, "sites": [["Rb", "4i", 0.1304, 0, 0.5784], ["Hg", "4i", 0.3349, 0, 0.0153], ["Pu", "2a", 0, 0, 0], ["Te", "4i", 0.2026, 0, 0.1894], ["Te", "4i", 0.4994, 0, 0.2533]], "relaxed_in": "r²SCAN+rVV10", "starting_structure": "a calculated one from the Alexandria database"}, "ground_state": {"method": "r²SCAN+rVV10", "program": "dft", "energy_above_hull_meV_per_atom": 57}, "notes_on_the_results": {"notes": ["By their coarse meshes of k-points, the list's energies can be several meV off.", "The runs in the list of orders had another structure, spin state or filling of the orbitals than the ground state, so their energies don't measure the coupling of its spins.", "The magnetic order is undecided, since an order that lay near or below parallel spins in rougher runs has no final run on this structure. The values are for the lowest that has one.", "This is the lowest state found from six collinear starts. The list's distances and energies, per Pu, are from rougher runs with fewer k-points, on the structure to which parallel spins first relaxed. With the two compared states relaxed and with the full k-points, the best other state lies 9.6 meV per Pu higher. The list leaves out further states, from +1.0 up.", "Parallel spins gain 27 meV per Pu by a distortion that changes the crystal's symmetry, to which an opposed order led. Much of that gain may come from another filling of the f orbitals, and not from the atoms' moves.", "A distortion to a lower symmetry strains the crystal by up to 0.4% and shifts atoms by up to 0.02 Å, which is averaged out in the structure that is given.", "Another order, which lay 13.1 meV per Pu below parallel spins in the rougher runs, has no final run on this state's structure. So their lead may be smaller."]}}